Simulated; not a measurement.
{"formula": "Ge4Te3S", "space_group": "P2/c", "property": "surface energy and band edges", "of": {"face": "(0 1 0)", "termination": "Te, with Ge2S at 0.24 Å beneath it as cut"}, "method": {"name": "r²SCAN+rVV10 on a slab, with HSE06 for the band edges that are marked so", "program": "dft", "known_error": "In our tests on ten faces, ionisation energies were on average 0.4 eV off in HSE06 and 0.8 in r²SCAN, and up to 1.1 and 1.7 too low (MgO), and seven faces' affinities 0.3 and 0.4 eV off on average, and up to 0.9 and 1.2; the surface energy is untested."}, "notes": ["The cut breaks 8.4 Ge–Te (3.06 Å) bonds per nm², for the two new faces together.", "The slab is bare and stoichiometric. A learned potential (PET-OMat) chose its cut and starting positions, from which r²SCAN+rVV10 relaxed it, with its middle held. A reconstruction may have been missed.", "The values leave out spin–orbit coupling."], "caution": "Some of these results are doubtful; see the notes after them.", "values": {"surface_energy_J_per_m2": null, "ionisation_energy_eV": 4.64, "electron_affinity_eV": 4.24, "ionisation_energy_hse06_eV": 4.7, "electron_affinity_hse06_eV": 4.02, "gap_at_face_eV": 0.4, "tensile_surface_stress_averaged_over_directions_N_per_m": 0.4, "outer_atoms_move_out_from_slab_middle_A": {"Te": 0.11}}, "structure": {"cell": {"a": 7.114, "b": 8.612, "c": 7.163, "beta": 110.44}, "sites": [["Ge", "4g", 0.2469, 0.1478, 0.4915], ["Ge", "4g", 0.2774, 0.3375, 0.0244], ["Te", "2e", 0, 0.3674, 0.25], ["Te", "2e", 0, 0.8782, 0.25], ["Te", "2f", 0.5, 0.622, 0.25], ["S", "2f", 0.5, 0.1541, 0.25]], "relaxed_in": "r²SCAN+rVV10", "starting_structure": "a calculated one from the Alexandria database", "slab": {"atoms": 48, "thickness_A": 25.8, "surface_cell": {"a": 7.11, "b": 7.16, "gamma": 110.4}}}, "ground_state": {"method": "r²SCAN+rVV10", "program": "dft", "energy_above_hull_meV_per_atom": 79, "magnetic_order": "none"}, "notes_on_the_results": {"notes": ["Relaxed in a learned potential, the crystal would itself distort in this face's cell. That may have lowered the surface energy by up to 0.05 J/m², so it isn't given as a value. The slab's free planes may have distorted too, so its other values are less sure.", "Another cut of this face, which the learned potential puts about as low or lower, wasn't calculated to the end or failed a check.", "The remaining notes are on the crystal's structure and ground state.", "In r²SCAN+rVV10, a gap as narrow as this crystal's is often half the real one, or less."]}, "run_times": {"this_property": ["The learned potential PET-OMat, first guess at the structure, which DFT may not use (16 atoms): 7 s on 4 vCPUs (Intel Xeon).", "The learned potential PET-OMat, screening and relaxations of candidate slabs, 3 runs (at most 128 atoms): from 54 s (1 face) to 6.3 min (15 faces) on 16 vCPUs (AMD EPYC), summing to 8.7 min.", "r²SCAN+rVV10 relaxation in a fixed cell (32 atoms, 9 k-points, cell with vacuum, 5 steps): 4 s on one H100 GPU.", "r²SCAN+rVV10 relaxation in a fixed cell (32 atoms, 16 k-points, cell with vacuum, 5 steps): 90 s on 4 vCPUs (Intel Xeon 6975P-C).", "r²SCAN+rVV10 single point, 4 runs: from 37 s (16 atoms, 4×4×4 k-mesh) to 2.9 min (32 atoms, 16 k-points, cell with vacuum) on 4 vCPUs, summing to 5.6 min.", "r²SCAN+rVV10 relaxation in a fixed cell, 6 runs (cell with vacuum): from 29 s (32 atoms, 12 k-points, 5 steps) to 69 s (48 atoms, 12 k-points, 5 steps) on 16 vCPUs (AMD EPYC), summing to 4.7 min.", "r²SCAN+rVV10 single point, 11 runs: from 9 s (32 atoms, 9 k-points, cell with vacuum) to 63 s (48 atoms, 16 k-points, cell with vacuum) on 16 vCPUs (AMD EPYC), summing to 4.6 min.", "r²SCAN+rVV10 single point with band energies, 4 runs (48 atoms, 16 k-points, bands at 20 k-points, cell with vacuum): 56 to 91 s each on 16 vCPUs (AMD EPYC), summing to 4.6 min.", "r²SCAN+rVV10 single point with band energies, 2 runs (16 atoms, bands at 1 k-point): 23 s (40 k-points) and 25 s (48 k-points) on 4 vCPUs (AMD EPYC).", "HSE06 single point with band energies (16 atoms, 40 k-points, bands at 9 k-points): 76 s on 32 vCPUs (Intel Xeon).", "HSE06 single point, 4 runs (32 atoms, cell with vacuum): from 53 s (9 k-points) to 1.9 min (6 k-points) on 16 vCPUs (AMD EPYC), summing to 5.4 min.", "Together these used 8.7 vCPU-hours and 4 s of an H100.", "These runs were for 4 cuts of its faces together."]}}